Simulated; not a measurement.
{"formula": "Y3Pt8Cu", "space_group": "R3m", "property": "electric field gradients and quadrupole couplings", "method": {"name": "r²SCAN", "program": "dft", "known_error": "These runs use's own PAW data, which differ from the ground state's."}, "notes": ["The gradients are for atoms at rest. Vzz is the tensor's principal value of largest size. A coupling is the size of eQVzz/h, for the isotope's tabulated quadrupole moment Q (Stone, IAEA, INDC(NDS)-0833, 2021). A site's number counts its element's sites in the structure's order.", "Spin–orbit coupling is left out, which can move the gradients at and beside Pt. In our tests it moved some heavy elements' by next to nothing, and Bi's in Bi₂Se₃ by over half."], "caution": "Some of these results are doubtful; see the notes after them.", "values": {"sites": {"Y1": {"Vzz_1e21_V_per_m2": 0.79, "asymmetry": 0.0}, "Y2": {"Vzz_1e21_V_per_m2": 0.97, "asymmetry": 0.0}, "Y3": {"Vzz_1e21_V_per_m2": 5.12, "asymmetry": 0.0}, "Pt1": {"Vzz_1e21_V_per_m2": -20.2, "asymmetry": 0.0, "Vzz_axis": "along c"}, "Pt2": {"Vzz_1e21_V_per_m2": -26.0, "asymmetry": 0.0, "Vzz_axis": "along c"}, "Pt3": {"Vzz_1e21_V_per_m2": -23.8, "asymmetry": 0.39, "Vzz_axis": "at 35° to its shortest bond (to Pt)"}, "Pt4": {"Vzz_1e21_V_per_m2": -26.9, "asymmetry": 0.05, "Vzz_axis": "at 34° to its shortest bond (to Pt)"}, "Cu": {"Vzz_1e21_V_per_m2": -1.52, "asymmetry": 0.0, "isotope": "63Cu", "quadrupole_coupling_size_MHz": 8.08, "highest_NQR_line_MHz": 4.04}}}, "structure": {"cell": {"a": 5.355, "c": 26.281}, "sites": [["Y", "3a", 0, 0, 0], ["Y", "3a", 0, 0, 0.1305], ["Y", "3a", 0, 0, 0.5216], ["Pt", "3a", 0, 0, 0.3197], ["Pt", "3a", 0, 0, 0.8201], ["Pt", "9b", 0.1668, 0.8332, 0.4036], ["Pt", "9b", 0.1681, 0.8319, 0.9033], ["Cu", "3a", 0, 0, 0.6479]], "relaxed_in": "r²SCAN", "starting_structure": "a calculated one from the Alexandria database"}, "ground_state": {"method": "r²SCAN", "program": "dft", "energy_above_hull_meV_per_atom": 48, "magnetic_order": "none"}, "notes_on_the_results": {"notes": ["By Löwdin's projections in the DFT code, Pt2's d orbitals hold 8.99 electrons, and dxy + dx²−y² − (dxz + dyz)/2 − dz² is +0.13, with z along the axis of Vzz; Pt3's d orbitals hold 9.00 electrons, and dxy + dx²−y² − (dxz + dyz)/2 − dz² is +0.12, with z along the axis of Vzz; Pt4's d orbitals hold 8.97 electrons, and dxy + dx²−y² − (dxz + dyz)/2 − dz² is +0.12, with z along the axis of Vzz. These counts move charge from anions to cations, so they compare only between sites with like neighbours, and to about 0.03 electron. A positive imbalance makes Vzz more positive, but uneven p orbitals, which aren't counted, often outweigh it.", "The gradient at Pt1, Pt2, Pt3 and Pt4 is what is left of large parts that cancel.", "At Y1, Y2, Y3 and Cu, a coarser mesh of k-points may change the gradient by up to a quarter, or by 0.04 × 10²¹ V/m² where it is small.", "We haven't compared a gradient at Pt1, Pt2, Pt3 and Pt4 with measurement, so the known error doesn't cover it."]}, "run_times": {"this_property": ["r²SCAN single point with electric field gradients (12 atoms, 864 k-points): 85 s on 4 vCPUs (Intel Xeon).", "r²SCAN single point with electric field gradients on a coarser k-mesh as a check (12 atoms, 500 k-points): 77 s on 4 vCPUs (Intel Xeon).", "r²SCAN single point (12 atoms, 500 k-points): 1.8 min on 4 vCPUs (Intel Xeon).", "Together these used 18 vCPU-minutes."]}}